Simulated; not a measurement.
{"formula": "LaAg3P2S8", "space_group": "C2/c", "property": "point defect", "of": {"defect": "interstitial H"}, "method": {"name": "HSE06 supercell at one k-point, with the atoms held where r²SCAN left them after a search in PBEsol, and corrected for its size", "program": "VASP 6.6.1, with our DFT code for the band gap and the permittivities, and pydefect 0.10.1 for the correction"}, "notes": ["Charges from +1 to −1 were calculated, in a supercell of 56 atoms whose images lie 9.5 Å apart. There, at one mean-value k-point, away from Γ, VASP relaxed twelve defect structures with PBEsol, and then, with r²SCAN, the best at each charge that the defect held. A relaxation stops, often at its first step in the second functional, once it is predicted to gain under 4 meV more in the first or 8 meV in the second, and that gain is counted. One that runs out of steps may have up to 50 meV left. The size correction (after Kumagai and Oba) uses a static permittivity of 7.1 to 12.4 by axis.", "Only its likeliest places were calculated, so a lower one may have been missed. Only the nearest neighbours are listed, so longer bonds may be left out.", "The remaining notes are on the crystal's structure and ground state.", "r²SCAN puts Cu's and Ag's filled d levels too high, so such a compound's gap is typically 0.6 to 1.1 eV too narrow, and can close."], "caution": "Some of these results are doubtful; see the notes after them.", "values": {"host_band_gap_eV": 3.04, "stable_charges": [1, -1], "transition_levels": [{"charges": "+1/-1", "above_valence_band_eV": 1.84, "below_conduction_band_eV": 1.2}]}, "structure": {"cell": {"a": 16.995, "b": 9.477, "c": 9.63, "beta": 123.26}, "sites": [["Ag", "4e", 0, 0.0688, 0.25], ["Ag", "8f", 0.1488, 0.1105, 0.7663], ["La", "4e", 0, 0.4631, 0.25], ["P", "8f", 0.1003, 0.2504, 0.0679], ["S", "8f", 0.0402, 0.3131, 0.5756], ["S", "8f", 0.1256, 0.0516, 0.0173], ["S", "8f", 0.1391, 0.2494, 0.3094], ["S", "8f", 0.172, 0.3988, 0.0269]], "relaxed_in": "r²SCAN", "starting_structure": "a guess, made by putting other elements into another crystal's structure, and relaxing or resizing it with learned potentials"}, "ground_state": {"method": "r²SCAN", "program": "our DFT code", "energy_above_hull_meV_per_atom": 12, "magnetic_order": "none"}, "notes_on_the_results": {"notes": ["VASP then ran HSE06 on four of the defect's structures and on the perfect cell, with the atoms held. Those are the states that were stable in r²SCAN or might become so, and the hybrid hasn't tested any other charge. The valence-band top is the perfect cell's highest level, moved by r²SCAN's step from its k-point to the true top, and the gap of 3.0 eV is HSE06's by our DFT code.", "As the Fermi level rises through the gap, the defect's charge goes from +1 to −1. (+1/−1) lies 1.84 eV above the valence-band top and 1.20 eV below the conduction-band bottom. It takes more than one electron at once (negative U), and there the charge 0 lies 0.37 eV higher.", "Counting from the valence-band top, the study from r²SCAN's energies, in the same gap, has (+1/−1) at 1.75 eV.", "At a charge of +1, it has 1 S at 1.34 Å. At a charge of −1, it has 1 S at 1.35 Å, and one S atom has moved 1.3 Å off its site.", "Much of the conduction-band bottom lies on La, whose 4f levels r²SCAN misplaces, so the defect's levels are less sure than usual. In r²SCAN the lowest state at a charge of −1 came from the proton's own structure, and lies 0.14 eV below the best from the other starting structures. From +1 to that state the H stays bonded to S, and one P–S bond lengthens from 2.18 to 3.36 Å.", "HSE06 often makes so wide a gap too narrow, by a few tenths of an eV or, in the widest, by over 2 eV, so levels may lie further from one edge or both than is given, and one just inside the true gap may be missed."], "on_the_method": {"known_error": "This sort of defect wasn't checked systematically, but donors' levels deeper than 0.1 eV were 0.3 eV from measured ones on average, and anion vacancies' 0.5 eV."}}, "run_times": {"this_property": ["Our DFT code, r²SCAN single point (28 atoms, 16 k-points): 10 s on 4 vCPUs (AMD EPYC).", "Our DFT code, HSE06 single point with band energies (28 atoms, 16 k-points, bands at 4 k-points): 3.6 min on 32 vCPUs (Intel Xeon).", "Our DFT code, r²SCAN single point with band energies (28 atoms, 3×3×3 k-mesh, bands at 4 k-points): 15 s on 16 vCPUs (Intel Xeon).", "Our DFT code, r²SCAN DFPT Γ-point phonons, permittivity and Born charges with their ground state (28 atoms, 3×3×3 k-mesh, further k-points of its own for the field's response): 4.0 min on 16 vCPUs (Intel Xeon).", "pydefect, finite-size charge corrections, 16 runs: 2 to 3 s each on 4 vCPUs (AMD EPYC), summing to 43 s.", "Its runs, timed or not, include those on the perfect crystal, and the semilocal search for the defect's structures."]}}